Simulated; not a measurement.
{"formula": "CaZn2", "space_group": "Imma", "property": "the elastic constants, and the bulk, shear and Young's moduli", "method": {"name": "small strains, starting from the crystal as relaxed in LAK", "program": "VASP 6.6.1", "run_in": "LAK", "as_run": ["VASP strained the relaxed crystal, in LAK."], "in_general": "The cell is strained slightly along each independent direction, its atoms are relaxed, and the elastic constants are read from the stresses, in the ground state's own method and magnetic order. The moduli are Hill's means for a dense polycrystal at 0 K. They say how a perfect crystal gives at first, and nothing of when it yields or breaks. Our DFT code, VASP or ABINIT gives the forces and stresses, and our own scripts fit the constants to them. Outside our DFT code they also relax the atoms, and they correct VASP's stress for its cutoff."}, "notes": ["VASP strained the relaxed crystal, in LAK."], "values": {"bulk_modulus_in_GPa": 47, "shear_modulus_in_GPa": 25, "Young's_modulus_in_GPa": 65}, "structure": {"cell": {"a": 4.599, "b": 7.396, "c": 7.611}, "sites": [["Ca", "4e", 0, 0.25, 0.0505], ["Zn", "8h", 0, 0.0621, 0.6635]], "relaxed_in": "LAK", "starting_structure": "a calculated one from the Materials Project"}, "notes_on_the_results": {"notes": ["Elastic constants in GPa (atoms relaxed under strains of about 2%, x along a and y in the plane of a and b): C₁₁ = 113, C₁₂ = 13.6, C₁₃ = 32.8, C₂₂ = 89.3, C₂₃ = 33.4, C₃₃ = 67.8, C₄₄ = 24.0, C₅₅ = 30.2, C₆₆ = 16.8.", "A polycrystal, by Hill's mean: bulk modulus 47.4 GPa, shear modulus 25.4 GPa, Young's modulus 64.6 GPa, Poisson's ratio 0.27."]}, "run_times": {"this_calculation": ["The learned potential PET-OMat, finite-difference Hessian to precondition DFT's relaxation, 6 runs (6 atoms): 7 to 11 s each on 4 vCPUs (Intel Xeon), summing to 55 s.", "VASP, LAK relaxation in a fixed cell for the elastic constants, 6 runs (6 atoms, 15×15×15 k-mesh): from 43 min (6 steps) to 64 min (9 steps) on 32 vCPUs, summing to 5.3 h.", "Together these used 169 vCPU-hours."]}}